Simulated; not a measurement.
{"formula": "MgZrCoRh", "space_group": "P4mm", "property": "relaxed structure and formation energy", "method": {"name": "r²SCAN", "program": "dft", "known_error": "On magnetic metals in our tests, it missed measured formation enthalpies by 0.08 eV per atom and volumes by 2% on average. Its competing phases and elements may have used any of our builds. Put on one zero, their energies agreed within 0.13 meV per atom in nine of ten, but about one magnetic run in fifty ended in another state."}, "notes": ["A learned potential took the relaxation's first steps, and DFT finished it. No distortion of lower symmetry was looked for, except any that an order of spins or orbitals brings, so the crystal may be unstable against one.", "The hull is built from a list of measured and predicted phases of these elements, in the same method. Most of those were relaxed by a learned potential and then loosely by DFT, which in a few left the potential's cell as it was.", "In our tests the cohesive energies of 22 transition metals missed by 0.4 eV per atom on average, and a compound carries its elements' errors in proportion.", "The states at the Fermi level are averaged over about 0.1 eV.", "Our list of phases has no other structure of this formula, so none was compared.", "r²SCAN puts the magnetic metals Cr, Fe and Co too low in energy beside many of their compounds, so one that has been made can seem unstable, most of all where that element is among its competing phases. In our tests, the formation energies of CoSb, Co₂P, Zr₂Co, HfCo₂, FeGe, FeSi and Cr₃Si lay about 0.1 to 0.2 eV per atom above measured ones, but those of Pt's alloys with Cr or Fe (CrPt₃, FePt, FePt₃ and Fe₃Pt) lay about as far below.", "r²SCAN can give a metal moments that are too large, or that the real one lacks, and can choose the wrong order."], "values": {"formation_energy_eV_per_atom": -0.447, "energy_above_hull_meV_per_atom": 76, "cohesive_energy_eV_per_atom": 4.84, "band_gap_eV": 0.0, "states_at_fermi_level_per_eV_per_atom": 0.34, "unenhanced_sommerfeld_coefficient_mJ_per_K2_per_mol_of_atoms": 0.8, "density_g_per_cm3": 7.28, "volume_Å3_per_atom": 15.83, "magnetic_order": "antiferromagnetic", "kind_of_order_is_decided_in_this_method": true, "net_moment_μB_per_formula_unit": 0.0, "dimensions_of_bonding": 3, "is_polar": true, "nearest_neighbours_Å": {"Zr–Co": 2.7, "Mg–Co": 2.74, "Zr–Rh": 2.76}, "neighbours": {"Mg": "4 Co at 2.74 Å, 4 Rh at 2.76 Å, 2 Zr at 3.03 and 3.15 Å and 4 Mg at 3.20 Å", "Zr": "4 Co at 2.70 Å, 4 Rh at 2.76 Å, 2 Mg at 3.03 and 3.15 Å and 4 Zr at 3.20 Å", "Co": "4 Zr at 2.70 Å, 4 Mg at 2.74 Å, 2 Rh at 3.05 and 3.12 Å and 4 Co at 3.20 Å", "Rh": "4 Zr at 2.76 Å, 4 Mg at 2.76 Å, 2 Co at 3.05 and 3.12 Å and 4 Rh at 3.20 Å"}, "lowest_mixture_of_other_formulas": [{"formula": "MgZrRh2", "space_group": "Fm-3m", "share_of_atoms": 0.457, "formation_energy_eV_per_atom": -0.85, "structure_is_from": "the Materials Project"}, {"formula": "Zr6Co23", "space_group": "Fm-3m", "share_of_atoms": 0.195, "formation_energy_eV_per_atom": -0.195, "structure_is_from": "the Materials Project"}, {"formula": "ZrCo", "space_group": "Pm-3m", "share_of_atoms": 0.191, "formation_energy_eV_per_atom": -0.318, "structure_is_from": "the Materials Project"}, {"formula": "Mg44Rh7", "space_group": "F-43m", "share_of_atoms": 0.157, "formation_energy_eV_per_atom": -0.228, "structure_is_from": "the Materials Project"}], "energy_above_that_mixture_meV_per_atom": 76}, "structure": {"cell": {"a": 3.202, "c": 6.175}, "sites": [["Mg", "1a", 0, 0, 0], ["Zr", "1a", 0, 0, 0.4899], ["Co", "1b", 0.5, 0.5, 0.2507], ["Rh", "1b", 0.5, 0.5, 0.7446]], "relaxed_in": "r²SCAN", "before_relaxation": {"source": "a calculated one from the Alexandria database", "space_group": "P4mm", "cell": {"a": 3.211, "c": 6.154}, "sites": [["Mg", "1a", 0, 0, 0], ["Zr", "1a", 0, 0, 0.4829], ["Co", "1b", 0.5, 0.5, 0.2521], ["Rh", "1b", 0.5, 0.5, 0.7469]]}}, "notes_on_the_results": {"notes": ["The formation energy is relative to hcp Mg, ω-Zr (lower in r²SCAN than its usual form), ferromagnetic fcc Co (lower in r²SCAN than its usual form) and fcc Rh."]}, "run_times": {"relaxation_and_ground_state": ["The learned potential PET-OMat, first guess at the structure, which DFT may not use (4 atoms): 8 s on 4 vCPUs (AMD EPYC).", "r²SCAN single point, 10 runs: from 3 s (4 atoms, 486 k-points, light settings) to 43 s (8 atoms, 256 k-points, spin-polarised, light settings) on 4 vCPUs, summing to 2.8 min.", "r²SCAN single point, 2 runs (spin-polarised): 6 s (16 atoms, 128 k-points, light settings) and 24 s (8 atoms, 1,734 k-points) on 16 vCPUs.", "r²SCAN relaxation (4 atoms, 576 k-points, spin-polarised, 6 steps): 80 s on 4 vCPUs (Intel Xeon).", "r²SCAN relaxation, 4 runs (spin-polarised): from 15 s (8 atoms, 288 k-points, 5 steps) to 48 s (4 atoms, 3,388 k-points, 6 steps) on 16 vCPUs (Intel Xeon), summing to 2.1 min.", "r²SCAN single point with band energies (8 atoms, 1,734 k-points, bands at 168 k-points, spin-polarised): 41 s on 16 vCPUs (Intel Xeon).", "Together these used 71 vCPU-minutes."]}}